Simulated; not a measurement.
{"fragment": "Ni(acac)", "formula": "NiC5H7O2", "abbreviations": {"acac": "acetylacetonate, C5H7O2"}, "face": "NiSi(010)", "about": "Part of a network of reactions for the thermal atomic layer deposition of NiSi on itself. The slab was cut from the crystal at rev-vdW-DF2's lattice (a = 5.156, b = 3.364, c = 5.600 Å), and is 6.7 Å thick, with its lowest 40% of atoms held and Ni and Si outermost. In rev-vdW-DF2 its surface energy is 16% above that of the lowest face that was tried, (111), at chemical potentials midway between those of the film's equilibria with its two neighbouring solids. In rev-vdW-DF2's tests of this slab with Cl, CO and an adatom, a finer k-mesh than the energies' moved an energy of adsorption by up to 0.01 eV (0.9%), a wider cell (where the site was the same) by 0.05 eV (3.9%), and more held layers by 0.03 eV (2.3%), where the percentages are of those energies' mean size. Large adsorbates in the wide cell also shift the top atoms sideways, by up to 0.5 Å, which those tests don't cover. ", "method": "Plane-wave PAW DFT. rev-vdW-DF2 made the structures and vibrations, from starts that learned potentials proposed, and r²SCAN+rVV10, optB88-vdW and RPBE are single points on those structures. optB88-vdW is close kin to rev-vdW-DF2, so their agreement shows little, and RPBE has no dispersion, so it binds large fragments too weakly. A star marks what is adsorbed. Each fragment is alone in its cell on a clean face, where a film that grows is crowded and rough. Energies are electronic, with no zero-point energy unless they say so. The slab is Ni40Si40, with its lowest 32 atoms held, in a cell of 1.16 nm² by 25 Å, with a dipole correction. Its k-mesh is 2×2 shifted for structures and 3×3 shifted for energies, which are extrapolated from a Gaussian smearing of 0.2 eV. Each energy had a search for lower electronic states. rev-vdW-DF2's also tested for a magnet, and the other methods have spin only where it found one. Free molecules and solids were relaxed in rev-vdW-DF2 too, in cells and meshes of their own, and each method has one cutoff for them and the slab. Atoms count as bonded within 1.22 times the sum of their covalent radii plus 0.1 Å, and hollows of different stacking aren't told apart. Wavenumbers are with the slab held still, so by the reduced mass the stretch of a bond to one of its atoms is too low, by up to about half where that atom is much the lighter.", "search": "The learned potential PET-MAD relaxed 112 starts, which were made by docking it at random sites. It then tried 96 changes to the lowest. Another learned potential relaxed 144 more starts. DFT relaxed 5 of the proposed structures.", "known_errors": ["Against 9 binding energies of H, O and small molecules on Ru, Rh and Ir, derived from measurements, the mean absolute error was 0.33 eV (29% of the mean size) in rev-vdW-DF2, 0.49 (43%) in r²SCAN+rVV10, 0.33 (29%) in optB88-vdW and 0.29 (25%) in RPBE. In rev-vdW-DF2, all of them were too strong. RPBE's error is mostly that of NH₃ and two alkanes, which it binds too weakly or not at all. In rev-vdW-DF2, 7 differences between them of over 0.2 eV (0.61 on average) were 25% off, and 100% had the right sign. So rev-vdW-DF2 missed our pass mark (0.2 eV and 25%, with differences under 50% off and 85% right in sign). Trends between faces are barely tested. No measured case had a halogen, a precursor or a large ligand, or was on Mo or a compound.", "In all 26 whole reactions that were checked against tabulated enthalpies (of metal halides, carbonyls and RuO₄), all four methods put the way from the gaseous precursor to the film too far uphill, by a mean 1.6 to 1.9 eV a molecule (47% to 57% of the mean size). Their spread doesn't show this error, and how it's shared among the steps is unknown.", "A random 75 early fragments were searched again, about three times as hard and from another seed. In rev-vdW-DF2 that found a state over 0.1 eV lower (3% of a mean formation energy) in 6 of them, by at most 0.8 eV. The larger ones among them had had about 50 to 65 starts on PET-MAD, where later ones have 112."], "first_starts_that_became_something_else_on_PET-MAD": {"Ni* + acac*": 7}, "formation_energy_eV": {"reaction": "Ni(solid) + 5 CH4(g) + 2 H2O(g) → Ni(acac)* + 8.5 H2(g)", "rev-vdW-DF2": 3.43, "r²SCAN+rVV10": 3.78, "optB88-vdW": 3.34, "RPBE": 5.77, "range": "2.43 eV, 60% of their mean size (0.44 eV without RPBE)", "signs": "agree"}, "in_rev-vdW-DF2": {"bonded": "Ni to 4 Ni and 3 Si; C to 1 Si; O to 1 Si (×2); C to 1 Ni (×2)", "bonds_to_the_slab_Å": {"Ni1–Si(s)": [2.21, 2.25, 2.26], "Ni1–Ni(s)": [2.35, 2.56, 2.57, 2.65], "C6–Si(s)": [2.02], "O7–Si(s)": [1.68], "C8–Ni(s)": [2.2], "C10–Ni(s)": [2.16], "O15–Si(s)": [1.79]}, "own_bonds_Å": {"C2–C6": 1.53, "C6–O7": 1.42, "C6–C8": 1.52, "C8–C10": 1.41, "C10–C11": 1.51, "Ni1–O15": 2.17, "C10–O15": 1.42}, "bader_charge_e": -2.29, "bader_charges_e": {"Ni1": -0.22, "C2": 0.03, "C6": 0.0, "O7": -1.3, "C8": -0.1, "C10": 0.37, "C11": 0.04, "O15": -1.25}, "work_function_eV": {"clean": 5.01, "with_it": 4.53}, "d_band_centre_of_the_bonded_atoms_when_clean_eV": -1.97, "largest_move_of_a_slab_atom_Å": 0.39, "poses_and_their_eV_above_it_on_the_structures_mesh": [["Ni to 4 Ni and 3 Si; C to 1 Si; O to 1 Si (×2); C to 1 Ni (×2)", 0.0], ["Ni to 4 Ni and 3 Si; O to 1 Si", 0.02], ["Ni to 3 Ni and 3 Si; C to 1 Si; O to 1 Si (×2)", 0.17], ["Ni to 4 Ni and 3 Si; C to 1 Ni; C to 1 Si; O to 1 Si", 0.23]], "structure_Å": "Ni1 0.00 0.00 0.41; C2 -1.63 4.22 2.95; H3 -2.58 4.76 3.06; H4 -1.44 3.63 3.87; H5 -0.82 4.95 2.83; C6 -1.66 3.29 1.73; O7 -0.40 2.65 1.64; C8 -2.77 2.27 1.91; H9 -3.65 2.71 2.38; C10 -2.76 0.87 2.06; C11 -3.76 0.20 2.97; H12 -4.04 -0.79 2.58; H13 -4.66 0.80 3.10; H14 -3.28 0.04 3.95; O15 -1.69 -0.02 1.76; Si(s) 0.99 0.06 -1.61; Ni(s) -0.67 -1.51 -1.55; Ni(s) -1.28 1.06 -1.56; Si(s) 0.19 2.19 0.13; Si(s) -2.19 -0.45 0.09; Ni(s) 1.76 -1.50 0.01; Ni(s) 2.32 1.15 -0.13; Si(s) -2.09 4.39 0.09; Ni(s) -3.68 1.30 0.16"}, "run_times": ["a search for a fragment's poses with the learned potential PET-MAD (95 atoms): 1,265 s on 16 vCPUs (AMD EPYC).", "relaxations with a learned potential, and not DFT (95 atoms): 30 s on one shared H100.", "rev-vdW-DF2 relaxation of a slab, 6 runs (80 to 95 atoms): 40 to 426 s each on 16 vCPUs (AMD EPYC, Intel Xeon).", "rev-vdW-DF2 single point on a slab, with a search for lower electronic states, 4 runs (80 to 95 atoms): 38 to 545 s each on 16 vCPUs (AMD EPYC, Intel Xeon).", "r²SCAN+rVV10 single point on a slab, with a search for lower electronic states, 2 runs (80 to 95 atoms): 477 to 529 s each on 16 vCPUs (Intel Xeon).", "optB88-vdW single point on a slab, with a search for lower electronic states, 2 runs (80 to 95 atoms): 35 to 81 s each on 16 vCPUs (AMD EPYC, Intel Xeon).", "RPBE single point on a slab, with a search for lower electronic states, 2 runs (80 to 95 atoms): 28 to 121 s each on 16 vCPUs (AMD EPYC, Intel Xeon).", "rev-vdW-DF2 force constants of an adsorbate by finite differences in the DFT code, 3 runs (95 atoms): 660 to 1,207 s each on 16 vCPUs (Intel Xeon)."]}